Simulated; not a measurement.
{"material": "amorphous Co₅₆Fe₂₂Nb₁₇B₅", "nominal_atomic_percent": {"B": 5.0, "Co": 56.0, "Fe": 22.0, "Nb": 17.0}, "how_its_cells_were_made": "The learned potential PET-OMat-S 1.0 cooled 4 melts of about 100 atoms (starting temperature 3200 to 3500 K) at 89 to 96 K/ps, with its pressure corrected to DFT's, to 45% of their starting temperature, and then to 300 K in a few ps. VASP, in r²SCAN at one k-point, with collinear spin from a ferromagnetic start, then relaxed each glass's atoms and volume at 0 K. So fast a quench leaves more disorder than a real glass has, and the composition may really crystallise or unmix.", "cell": "Number 3 of 3. One cell's values scatter about the glass's.", "atoms_in_the_cell": {"B": 5, "Co": 56, "Fe": 22, "Nb": 17}, "structure": {"method": "A learned potential's quench, relaxed in r²SCAN by VASP.", "cubic_cell_side_angstrom": 10.652, "positions_angstrom": {"B": [[6.93, 3.75, 2.59], [5.54, 4.89, 2.27], [2.21, 8.85, 10.4], [7.9, 10.54, 5.72], [3.74, 2.06, 0.04]], "Co": [[4.97, 3.42, 9.85], [0.54, 7.71, 5.66], [3.06, 7.29, 1.08], [2.55, 3.73, 10.59], [5.61, 4.21, 4.18], [3.57, 8.28, 3.19], [2.47, 3.25, 6.45], [0.56, 3.02, 1.53], [7.67, 10.55, 3.74], [3.68, 8.83, 9.01], [0.66, 7.63, 0.44], [5.64, 9.5, 3.15], [9.38, 7.73, 7.34], [5.18, 7.13, 9.92], [9.83, 0.32, 4.42], [1.26, 1.35, 5.22], [5.32, 6.99, 2.15], [2.98, 0.16, 10.5], [1.08, 1.83, 10.06], [8.15, 5.61, 7.52], [0.61, 10.19, 0.2], [2.39, 1.64, 1.5], [6.81, 2.41, 5.36], [10.2, 2.53, 3.73], [10.05, 5.73, 6.18], [8.1, 2.05, 3.07], [8.25, 9.65, 7.59], [5.44, 6.92, 4.63], [0.77, 8.43, 8.66], [5.22, 9.31, 7.35], [6.7, 8.92, 5.52], [7.13, 7.93, 1.03], [0.82, 0.66, 2.82], [9.56, 2.56, 9.61], [2.46, 8.58, 6.97], [4.15, 2.37, 4.74], [3.78, 4.96, 5.61], [9.59, 6.77, 4.0], [6.55, 7.4, 7.45], [6.06, 5.14, 6.39], [8.82, 3.87, 1.63], [7.78, 6.77, 5.48], [7.54, 8.1, 3.38], [1.34, 5.42, 4.71], [1.88, 5.2, 1.63], [4.83, 0.94, 1.24], [1.78, 5.93, 7.04], [10.22, 6.34, 9.02], [10.19, 0.27, 8.83], [4.28, 5.3, 0.54], [4.28, 6.91, 7.28], [9.16, 8.89, 5.17], [0.88, 1.81, 7.59], [9.81, 4.03, 7.83], [3.05, 2.17, 8.71], [1.87, 10.51, 8.6]], "Fe": [[0.32, 10.04, 6.68], [10.46, 4.78, 3.04], [7.92, 0.72, 9.32], [3.7, 4.79, 8.26], [6.61, 0.59, 7.23], [5.57, 0.38, 5.16], [0.17, 4.68, 10.62], [0.27, 3.56, 5.77], [3.66, 5.59, 3.2], [7.34, 5.79, 3.06], [8.53, 4.68, 9.86], [6.05, 5.21, 8.82], [4.24, 9.03, 5.26], [7.75, 6.96, 9.48], [2.91, 7.11, 5.17], [1.98, 9.45, 1.85], [4.16, 3.28, 1.9], [1.35, 4.01, 8.5], [6.7, 5.46, 0.64], [6.55, 9.12, 9.4], [5.87, 1.83, 3.12], [1.57, 9.53, 4.5]], "Nb": [[8.41, 4.22, 4.85], [7.4, 3.09, 7.95], [1.2, 7.23, 2.98], [9.2, 1.57, 6.55], [9.5, 1.16, 1.12], [3.22, 0.47, 6.61], [9.78, 9.17, 2.41], [9.22, 8.96, 10.11], [9.25, 6.52, 1.27], [5.2, 0.73, 9.32], [7.16, 10.45, 1.15], [4.6, 9.19, 0.79], [4.92, 2.83, 7.07], [2.09, 3.23, 3.63], [3.49, 0.4, 3.4], [6.91, 2.63, 0.45], [2.3, 6.5, 9.51]]}}, "density": {"method": "The volume that VASP's r²SCAN gave after the learned potential's quench.", "known_error": "Against 31 measured amorphous metals it was 3% high on average, and its root-mean-square error in a change was 9%.", "g_per_cm3": 8.47}}